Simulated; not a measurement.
{"series": "On fluorinated α-Al₂O₃(0001), with 10.2 F per nm², AlCl(CH₃)₂ hands one CH₃ after another to one Al atom", "what_changes": "the number that the atom has already", "about": "These values are gathered from the members' own records, and the series may have further members that aren't given here. A pair of members is compared in the methods that have both. The methods disagree on it if two put it in opposite orders, each by more than any stated margin, and it's otherwise too close to tell if one is within that margin. Signs are counted likewise. A percentage is null where the mean size is within the margin. Agreement between methods doesn't show that they're right.", "quantities": [{"quantity": "the adsorption energy, in eV", "methods_and_checks": ["A model of a step in thermal atomic layer etching. Materials and reagents are varied systematically, so this pair needn't be a known or workable etch. A star marks what is bound to the surface. Each gas is the one written molecule, though some would condense or form dimers, as those of Al and Ga do strongly. Plane-wave PAW DFT on slabs in the DFT code, with no zero-point terms. A learned potential proposed the structures, r²SCAN+rVV10 converged them, and any other method is a single point on those. This sort missed our check against the temperatures at which chlorosilanes begin to exchange Cl for F on fluoride powders, which tests only an order. Over 14 cases, the path's highest point over the free reagent in r²SCAN+rVV10 put 16 of 22 like pairs (73%) in the measured order, where the mark was 75% and chance gives 50%. No other reagent or sort of surface was tested. Si(CH₃)₄, which doesn't react, lay above SiCl₄ on 5 of the 5 fluorides that have both values, where the mark was 5 of 6. No single step's measured barrier was found. RPBE has no dispersion term, so can put a state that dispersion binds, as it does a large adsorbed molecule, far too high. The methods' agreement is therefore also counted without it. A search with twice the effort and another seed led DFT to a highest saddle or a product over 0.1 eV lower in 8 of 28 repeated cases (by up to 1.19 eV), and to another sort of outcome in 3. On bare oxides alone, it found a lower one in 4 of 7. "], "members": [{"member": "0", "note": "F* + AlCl(CH₃)₂ → CH₃* + AlFCl(CH₃). The gas is bound as an adduct, by its Al to the surface's F. It's on the prepared surface, which can rebuild to a lower form. Its own record lists a doubt.", "r²SCAN+rVV10": -1.77, "HSE06-D3(BJ)": -1.79, "rev-vdW-DF2": -1.55, "RPBE": -0.76, "ωB97M-V": -1.75}, {"member": "1", "note": "F* + AlCl(CH₃)₂ → CH₃* + AlFCl(CH₃). The gas is bound as an adduct, by its Al to the surface's F. Once the gas had left, the ligand moved to another atom. Its own record lists a doubt.", "r²SCAN+rVV10": -1.69, "HSE06-D3(BJ)": -1.71, "rev-vdW-DF2": -1.47, "RPBE": -0.65, "ωB97M-V": -1.68}, {"member": "2", "note": "F* + AlCl(CH₃)₂ → CH₃* + AlFCl(CH₃). The gas is bound as an adduct, by its Al to the surface's F. The forms with several ligands are from one search alone. Its starting surface may be metastable. Its own record lists a doubt.", "HSE06-D3(BJ)": -1.61, "rev-vdW-DF2": -1.37, "RPBE": -0.56, "ωB97M-V": -1.57}]}, {"quantity": "the reaction energy, in eV", "methods_and_checks": ["A model of a step in thermal atomic layer etching. Materials and reagents are varied systematically, so this pair needn't be a known or workable etch. A star marks what is bound to the surface. Each gas is the one written molecule, though some would condense or form dimers, as those of Al and Ga do strongly. Plane-wave PAW DFT on slabs in the DFT code, with no zero-point terms. A learned potential proposed the structures, r²SCAN+rVV10 converged them, and any other method is a single point on those. This sort missed our check against the temperatures at which chlorosilanes begin to exchange Cl for F on fluoride powders, which tests only an order. Over 14 cases, the path's highest point over the free reagent in r²SCAN+rVV10 put 16 of 22 like pairs (73%) in the measured order, where the mark was 75% and chance gives 50%. No other reagent or sort of surface was tested. Si(CH₃)₄, which doesn't react, lay above SiCl₄ on 5 of the 5 fluorides that have both values, where the mark was 5 of 6. No single step's measured barrier was found. RPBE has no dispersion term, so can put a state that dispersion binds, as it does a large adsorbed molecule, far too high. The methods' agreement is therefore also counted without it. A search with twice the effort and another seed led DFT to a highest saddle or a product over 0.1 eV lower in 8 of 28 repeated cases (by up to 1.19 eV), and to another sort of outcome in 3. On bare oxides alone, it found a lower one in 4 of 7. "], "members": [{"member": "0", "note": "F* + AlCl(CH₃)₂ → CH₃* + AlFCl(CH₃). It's on the prepared surface, which can rebuild to a lower form. Its own record lists a doubt.", "r²SCAN+rVV10": -0.27, "HSE06-D3(BJ)": -0.31, "rev-vdW-DF2": -0.32, "RPBE": -0.23, "ωB97M-V": -0.31}, {"member": "1", "note": "F* + AlCl(CH₃)₂ → CH₃* + AlFCl(CH₃). Once the gas had left, the ligand moved to another atom. A first search with the ligand held on the reacting atom put it 2.0 eV higher in r²SCAN+rVV10. Its own record lists a doubt.", "r²SCAN+rVV10": -0.23, "HSE06-D3(BJ)": -0.26, "rev-vdW-DF2": -0.27, "RPBE": -0.18, "ωB97M-V": -0.27}, {"member": "2", "note": "F* + AlCl(CH₃)₂ → CH₃* + AlFCl(CH₃). The forms with several ligands are from one search alone. Its starting surface may be metastable. The surface after is in the lowest form that was found with the ligand on that atom, and not the path's own. Its own record lists a doubt.", "r²SCAN+rVV10": 1.37, "rev-vdW-DF2": 1.23, "RPBE": 1.33, "HSE06-D3(BJ)": 1.28, "ωB97M-V": 1.31}], "agreement": {"margin": 0.03, "all methods but RPBE": {"on_each_member's_sign": {"agree": 3, "disagree": 0}, "on_each_pair's_order": {"agree": 3, "disagree": 0}}, "all methods": {"on_each_member's_sign": {"agree": 3, "disagree": 0}, "on_each_pair's_order": {"agree": 3, "disagree": 0}}, "HSE06-D3(BJ) against r²SCAN+rVV10": {"on_each_member's_sign": {"agree": 3, "disagree": 0}, "on_each_pair's_order": {"agree": 3, "disagree": 0}, "mean_difference": -0.0533, "mean_absolute_difference_as_percent_of_the_mean_size": 8.6, "mean_absolute_difference_in_changes_between_members_as_percent_of_their_mean_size": 3.7}, "rev-vdW-DF2 against r²SCAN+rVV10": {"on_each_member's_sign": {"agree": 3, "disagree": 0}, "on_each_pair's_order": {"agree": 3, "disagree": 0}, "mean_difference": -0.0767, "mean_absolute_difference_as_percent_of_the_mean_size": 12.3, "mean_absolute_difference_in_changes_between_members_as_percent_of_their_mean_size": 6.1}, "ωB97M-V against r²SCAN+rVV10": {"on_each_member's_sign": {"agree": 3, "disagree": 0}, "on_each_pair's_order": {"agree": 3, "disagree": 0}, "mean_difference": -0.0467, "mean_absolute_difference_as_percent_of_the_mean_size": 7.5, "mean_absolute_difference_in_changes_between_members_as_percent_of_their_mean_size": 1.2}, "RPBE against r²SCAN+rVV10": {"on_each_member's_sign": {"agree": 3, "disagree": 0}, "on_each_pair's_order": {"agree": 3, "disagree": 0}, "mean_difference": 0.0167, "mean_absolute_difference_as_percent_of_the_mean_size": 7.0, "mean_absolute_difference_in_changes_between_members_as_percent_of_their_mean_size": 5.5}}}]}